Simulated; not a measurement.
{"step": "AlCpI2* → AlCpI* + I*", "abbreviations": {"Cp": "cyclopentadienyl, C5H5"}, "face": "γ-TiAl(110)", "about": "Part of a network of reactions for the thermal atomic layer deposition of TiAl on itself. The slab was cut from the crystal at rev-vdW-DF2's lattice (a = 2.808, c = 4.064 Å), and is 8.4 Å thick, with its lowest 57% of atoms held and Al outermost. Its indices are those of the usual four-atom cell, whose a is √2 times that one. In rev-vdW-DF2 it had the lowest surface energy, by only 1 to 3%, of 8 endings of 5 low-index faces that aren't polar, each in its smallest cell, at chemical potentials midway between those of the film's equilibria with its two neighbouring solids. In rev-vdW-DF2's tests of this slab with Cl, CO and an adatom, a finer k-mesh than the energies' moved an energy of adsorption by up to 0.02 eV (1.3%), a wider cell (where the site was the same) by 0.02 eV (1.4%), and more held layers by 0.09 eV (6.0%), where the percentages are of those energies' mean size. The film is taken to be this form of the crystal, though it may grow in another, or be amorphous. The clean slab has no moment in rev-vdW-DF2, but r²SCAN+rVV10 has a magnetic state that is 5 meV an atom lower, which isn't used.", "method": "Plane-wave PAW DFT in our DFT code. rev-vdW-DF2 made the structures and vibrations, from starts that learned potentials proposed, and r²SCAN+rVV10, optB88-vdW and RPBE are single points on those structures. optB88-vdW is close kin to rev-vdW-DF2, so their agreement shows little, and RPBE has no dispersion, so it binds large fragments too weakly. A star marks what is adsorbed. Each fragment is alone in its cell on a clean face, where a film that grows is crowded and rough. Energies are electronic, with no zero-point energy unless they say so. The slab is Al48Ti36, with its lowest 48 atoms held, in a cell of 1.37 nm² by 27.5 Å, with a dipole correction. Its k-mesh is 2×2 shifted for structures and 3×3 for energies, which are extrapolated from a Gaussian smearing of 0.2 eV. Each energy had a search for lower electronic states. rev-vdW-DF2's also tested for a magnet, and the other methods have spin only where it found one. Wavenumbers are with the slab held still, so by the reduced mass the stretch of a bond to one of its atoms is too low, by up to about half where that atom is much the lighter. Reactants and products are each at their lowest found, and apart, from runs that aren't among those timed here. Free molecules and solids were relaxed in rev-vdW-DF2 too, in cells and meshes of their own, and each method has one cutoff for them and the slab. Atoms count as bonded within 1.22 times the sum of their covalent radii plus 0.1 Å, and hollows of different stacking aren't told apart.", "search": "The learned potential PET-MAD began 18 scans and 40 guesses with the bonds half made, and refined the lowest, which it also tried at 24 other places. Another learned potential climbed from 32 copies of the lowest tops. DFT tried 4 of the lowest paths, and a lower one may exist. Moves between sites and conformers are taken to be faster than the step. One calculator jumped between all these structures, which is the likely cause of any warning on its trajectory's energy.", "known_errors": ["Against 15 barriers of small molecules on Ru, Rh, Ir and NiAl, derived from measurements (three are those of functionals that match molecular beams, one of them RPBE), the mean absolute error was 0.41 eV (46% of the mean size) in rev-vdW-DF2, 0.50 (55%) in r²SCAN+rVV10, 0.35 (39%) in optB88-vdW and 0.16 (18%) in RPBE. On average rev-vdW-DF2 put the 7 from the gas 0.56 eV (77%) too low, the 5 splittings on the surface 0.29 eV (31%) too low and the 3 recombinations 0.28 eV (22%) too high. In rev-vdW-DF2, 29 differences between them of over 0.2 eV (0.87 on average) were 58% off, and 86% had the right sign. So rev-vdW-DF2 missed our pass mark (0.2 eV and 25%, with differences under 50% off and 85% right in sign). RPBE met it. Trends between faces are barely tested. No measured case had a halogen, a precursor or a large ligand, or was on Mo or a silicide.", "In all 26 whole reactions that were checked against tabulated enthalpies (of metal halides, carbonyls and RuO₄), all four methods put the way from the gaseous precursor to the film too far uphill, by a mean 1.6 to 1.9 eV a molecule (47% to 57% of the mean size). Their spread doesn't show this error, and how it's shared among the steps is unknown.", "A random 162 steps were searched again on PET-MAD alone, about three times as hard and from another seed. In rev-vdW-DF2 its top was over 0.1 eV lower (about 14% of a typical barrier) in 24, and that much higher in 11. Only 10 of the lower ones were converged saddles that lead to the products, and those were at most 0.5 eV lower.", "As a test of the program alone, VASP made r²SCAN+rVV10 single points on the same structures for 1099 steps of smaller fragments without spin. Its barriers differed from our DFT code's by a mean 0.004 eV (0.6% of their mean size), and by at most 0.03."], "outcome": "The top is a saddle that was converged on DFT's forces, with a negative curvature along its mode. DFT relaxations from its two sides gave the structures before and after it. Those could stop at 0.05 eV/Å, so either may be a shelf and no true minimum.", "top_above_the_reactants_eV": {"rev-vdW-DF2": 0.74, "r²SCAN+rVV10": 0.86, "optB88-vdW": 0.62, "RPBE": 0.38, "range": "0.48 eV, 74% of their mean size (0.24 eV without RPBE)"}, "top_above_the_free_molecule_eV": {"rev-vdW-DF2": -1.19, "r²SCAN+rVV10": -1.02, "optB88-vdW": -1.32, "RPBE": -0.19, "range": "1.13 eV, 122% of their mean size (0.30 eV without RPBE)", "signs": "agree"}, "reaction_energy_eV": {"rev-vdW-DF2": -0.29, "r²SCAN+rVV10": -0.32, "optB88-vdW": -0.28, "RPBE": -0.43, "range": "0.15 eV, 45% of their mean size (0.04 eV without RPBE)", "signs": "agree"}, "rates": {"about": "By transition-state theory, at kT/h over the highest in free energy of the top and the two sides, with no tunnelling, diffusion or count of equivalent paths. Where two fragments meet, a constant is per site, and is to be multiplied by both coverages. The adsorbate's atoms vibrate harmonically on a rigid slab, with imaginary modes and those under 50 cm⁻¹ raised to that, which understates the entropy of what is loosely bound.", "°C": [200, 300, 400], "forward": {"rev-vdW-DF2_zero_point_change_to_the_top_eV": 0.03, "rev-vdW-DF2_prefactor_over_the_top_at_300_°C_per_s": "8.1e+12", "log10_rate_constant_per_s": {"rev-vdW-DF2": [4.7, 6.2, 7.2], "r²SCAN+rVV10": [3.4, 5.1, 6.2], "optB88-vdW": [6.0, 7.2, 8.1], "RPBE": [8.5, 9.3, 9.8], "range": [5.1, 4.2, 3.6], "range_without_RPBE": [2.6, 2.1, 1.9]}}, "backward": {"rev-vdW-DF2_zero_point_change_to_the_top_eV": 0.01, "rev-vdW-DF2_prefactor_over_the_top_at_300_°C_per_s": "5.7e+12", "log10_rate_constant_per_s": {"rev-vdW-DF2": [1.7, 3.6, 5.0], "r²SCAN+rVV10": [0.1, 2.3, 3.9], "optB88-vdW": [3.0, 4.7, 5.9], "RPBE": [3.9, 5.5, 6.6], "range": [3.8, 3.2, 2.7], "range_without_RPBE": [2.9, 2.4, 2.0]}}, "from_the_gas": {"about": "Of an ideal gas that is trapped at every collision, and then either leaves or takes this step, on 15 sites a nm².", "collisions_per_site_and_s_at_10_Pa": [4300.0, 3900.0, 3600.0], "log10_chance_per_collision": {"rev-vdW-DF2": [0.0, 0.0, 0.0], "r²SCAN+rVV10": [0.0, 0.0, 0.0], "optB88-vdW": [0.0, 0.0, 0.0], "RPBE": [-3.4, -3.6, -3.7], "range": [3.4, 3.6, 3.7], "range_without_RPBE": [0.0, 0.0, 0.0]}}}, "in_rev-vdW-DF2": {"apart": {"AlCpI2*": "Al to 4 Al and 1 Ti; C to 1 Al; I to 1 Al (×2)", "AlCpI*": "Al to 4 Al and 1 Ti; I to 1 Al", "I*": "I to 2 Al"}, "along_the_path": {"before": {"eV_against_the_top_on_the_structures_mesh": -0.02, "parting_Al1–I12_Å": 3.02, "bonded": "Al to 1 Al; I to 1 Al (×2)"}, "top": {"eV_against_the_top_on_the_structures_mesh": 0.0, "parting_Al1–I12_Å": 3.73, "bonded": "Al to 1 Al; I to 1 Al (×2)"}, "after": {"eV_against_the_top_on_the_structures_mesh": -0.05, "parting_Al1–I12_Å": 4.46, "bonded": "Al to 1 Al; I to 2 Al; I to 1 Al"}}, "at_the_top": {"bonds_to_the_slab_Å": {"Al1–Al(s)": [2.59], "I12–Al(s)": [2.66], "I13–Al(s)": [2.76]}, "own_bonds_Å": {"Al1–C2": 2.34, "Al1–C4": 2.19, "C2–C4": 1.43, "Al1–C6": 2.21, "C4–C6": 1.43, "Al1–C8": 2.35, "C6–C8": 1.43, "Al1–C10": 2.44, "C2–C10": 1.41, "C8–C10": 1.42, "Al1–I13": 2.94}, "bader_charge_e": -1.2, "bader_charges_e": {"Al1": 0.98, "C2": -0.18, "C4": -0.29, "C6": -0.26, "C8": -0.2, "C10": -0.13, "I12": -0.71, "I13": -0.71}, "work_function_eV": {"clean": 4.29, "with_it": 4.42}, "largest_move_of_a_slab_atom_Å": 0.19, "wavenumbers_cm-1": "12i 19 23 36 41 49 60 77 87 93 106 175 189 234 430 581 588 776 785 807 834 839 872 884 1002 1004 1051 1057 1115 1245 1338 1345 1415 1424 3120 3130 3139 3146 3156", "structure_Å": "Al1 0.00 0.00 2.64; C2 1.89 0.18 4.00; H3 2.57 1.02 3.89; C4 0.65 0.20 4.71; H5 0.26 1.04 5.29; C6 0.04 -1.08 4.56; H7 -0.91 -1.40 4.99; C8 0.89 -1.87 3.73; H9 0.69 -2.89 3.41; C10 2.04 -1.10 3.41; H11 2.84 -1.40 2.74; I12 0.43 3.71 2.75; I13 -2.91 0.33 2.89; Al(s) 0.57 0.27 0.12; Al(s) 0.62 3.09 0.17; Al(s) -3.34 0.30 0.17"}}, "notes": ["No barrier was sought between the gas and its adsorbed state."], "run_times": ["a search for a fragment's poses with the learned potential PET-MAD (97 atoms): 912 s on 16 vCPUs (AMD EPYC).", "a search for a step's saddles with the learned potential PET-MAD (97 atoms): 1,289 s on 16 vCPUs (AMD EPYC).", "rev-vdW-DF2 search for a saddle and its ends in our DFT code, with the learned potential PET-MAD choosing the steps, 2 runs (97 atoms): 348 to 1,002 s each on 16 vCPUs (AMD EPYC).", "rev-vdW-DF2 relaxation of a slab in our DFT code (84 atoms): 24 s on 16 vCPUs (AMD EPYC).", "rev-vdW-DF2 single point on a slab in our DFT code, with a search for lower electronic states, 3 runs (84 to 97 atoms): 22 to 344 s each on 16 vCPUs (AMD EPYC).", "r²SCAN+rVV10 single point on a slab in our DFT code, with a search for lower electronic states, 2 runs (84 to 97 atoms): 122 to 489 s each on 16 vCPUs (AMD EPYC, Intel Xeon).", "optB88-vdW single point on a slab in our DFT code, with a search for lower electronic states, 2 runs (84 to 97 atoms): 37 to 66 s each on 16 vCPUs (AMD EPYC).", "RPBE single point on a slab in our DFT code, with a search for lower electronic states, 2 runs (84 to 97 atoms): 27 to 116 s each on 16 vCPUs (AMD EPYC, Intel Xeon).", "searches for saddles and their ends with a learned potential, and not DFT (97 atoms): 13 s on one shared H100.", "rev-vdW-DF2 force constants of an adsorbate by finite differences in our DFT code, 3 runs (97 atoms): 428 to 1,256 s each on 16 vCPUs (AMD EPYC, Intel Xeon)."]}